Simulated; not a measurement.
{"formula": "Ta3VO8", "space_group": "Cm", "property": "Bader charges", "method": {"name": "r²SCAN+U (U = 1 eV on V), with Bader's analysis of the density", "program": "our DFT code", "known_error": "In our tests on over 100 crystals, our DFT code's and VASP's mean charges of an element differed by 0.01 e in the median, and by about 0.3 e at most, in perchlorates, where our DFT code's match a calculation with all the electrons."}, "notes": ["Sites are numbered by element in the order of the structure's list, and are given only where an element's atoms differ by 0.05 e or more.", "A Bader charge is not an oxidation state: in a salt it's usually smaller, and in an alloy it also counts how the atoms share the space.", "Our own script averages the atoms' charges, and gives any maximum of the density on a bond between two like atoms of a non-metal or metalloid to those atoms.", "Electrons between the atoms, as in an electride, count as an atom's unless the density has a maximum there.", "The values leave out spin–orbit coupling.", "The remaining notes are on the crystal's structure and ground state.", "r²SCAN+U can choose the wrong magnetic order, or give one to a crystal that really has none."], "caution": "The crystal's structure or ground state is in some doubt; see the notes after the results.", "structure": {"cell": {"a": 12.37, "b": 4.004, "c": 6.695, "beta": 106.72}, "sites": [["Ta", "2a", 0, 0, 0], ["Ta", "2a", 0.1054, 0, 0.5918], ["Ta", "2a", 0.3169, 0, 0.0196], ["V", "2a", 0.4146, 0, 0.6052], ["O", "2a", 0.0642, 0, 0.2916], ["O", "2a", 0.1494, 0, 0.9386], ["O", "2a", 0.2625, 0, 0.673], ["O", "2a", 0.3531, 0, 0.2974], ["O", "2a", 0.4785, 0, 0.9572], ["O", "2a", 0.586, 0, 0.5971], ["O", "2a", 0.8287, 0, 0.9802], ["O", "2a", 0.9556, 0, 0.669]], "relaxed_in": "r²SCAN+U (U = 1 eV on V)", "starting_structure": "a calculated one from the Alexandria database"}, "values": {"mean_charges_e": {"Ta": 2.84, "V": 1.64, "O": -1.27}, "charges_of_unlike_sites_e": {"Ta1": 2.78, "Ta2": 2.97, "Ta3": 2.78, "O1": -1.2, "O2": -1.28, "O3": -1.25, "O4": -1.15, "O5": -1.35, "O6": -1.28, "O7": -1.31, "O8": -1.35}, "mean_basin_volumes_Å3": {"Ta": 9.9, "V": 9.7, "O": 14.4}}, "ground_state": {"method": "r²SCAN+U", "program": "our DFT code", "energy_above_hull_meV_per_atom": 95, "magnetic_order": "antiferromagnetic"}, "notes_on_the_results": {"notes": ["The basins leave out 2% of the cell, where the density is under 0.001 electrons per bohr³.", "The remaining notes are on the crystal's structure and ground state.", "The crystal comes out as a metal with its U, which suits insulators: a U favours moments, and an order of charges or orbitals that would open a gap can be missed."]}, "run_times": {"this_property": ["Our DFT code, r²SCAN+U single point with Bader charges (24 atoms, 320 k-points, spin-polarised): 2.0 min on 16 vCPUs (AMD EPYC)."]}}